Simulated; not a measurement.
{"formula": "Sr3SmRhO6", "space_group": "R-3c", "property": "relaxed structure and formation energy", "method": {"name": "r²SCAN", "program": "our DFT code", "known_error": "On compounds of trivalent lanthanides with 4f in the core in our tests, it missed measured volumes by 1.5% and five formation enthalpies by 0.1 eV per atom on average. Its competing phases and elements may have used any of our builds. Put on one zero, their energies agreed within 0.13 meV per atom in nine of ten, but about one magnetic run in fifty ended in another state."}, "notes": ["A learned potential took the relaxation's first steps, and DFT finished it. No distortion of lower symmetry was looked for, except any that an order of spins or orbitals brings, so the crystal may be unstable against one.", "The hull is built from a list of measured and predicted phases of these elements, in the same method. Most of those were relaxed by a learned potential and then loosely by DFT, which in a few left the potential's cell as it was.", "The formation energy is relative to fcc Sr (ferromagnetic in r²SCAN, unlike the real metal; the moments lower that metal by about 8 meV per Sr atom), rhombohedral Sm, fcc Rh and O₂ molecules.", "Our list of phases has no other structure of this formula, so none was compared.", "Sm is calculated as trivalent, with its 4f electrons held in the core, so their moment and levels are left out. Its PAW file is pslibrary's, regenerated with an added f projector that was set by agreement with VASP.", "Holding 4f in the core leaves false steps in formation energy from one lanthanide to the next. In our tests against measurement, and relative to La₂O₃, the sesquioxides in plain r²SCAN are bound too weakly by 0.4 eV for each Pr, 0.25 for Nd and 0.1 for Sm, and too strongly by up to 0.1 for Tb to Er and 0.2 for Tm. Gd's and Lu's, with 4f in the valence, are 0.15 and 0.2 too weak on that scale. The steps are smaller in alloys. The energy above the hull mostly cancels these steps. A frozen 4f shell overstates the lanthanides' contraction. In our r²SCAN tests against measured cells, insulators' volumes were typically 2% too large with Pr or Nd and 1 to 2% too small with Dy to Tm, against 0.5% too large with Y, La or Lu. Sm's empty 4f level may really lie below the conduction band, and narrow the gap.", "The gap in r²SCAN is usually too narrow, unless a real 4f level lies inside it."], "values": {"formation_energy_eV_per_atom": -2.774, "energy_above_hull_meV_per_atom": 0, "band_gap_eV": 2.48, "gap_is_direct": false, "least_direct_gap_eV": 2.53, "density_g_per_cm3": 6.38, "volume_Å3_per_atom": 14.47, "magnetic_order_without_4f_moments": "none", "dimensions_of_bonding": 3, "is_polar": false, "nearest_neighbours_Å": {"Rh–O": 2.09, "Sm–O": 2.33, "Sr–O": 2.55}, "neighbours": {"Sr": "8 O at 2.55 to 2.74 Å", "Sm": "6 O at 2.33 Å [distorted SmO₆ trigonal prism]", "Rh": "6 O at 2.09 Å [RhO₆ octahedron]", "O": "1 Rh at 2.09 Å, 1 Sm at 2.33 Å and 4 Sr at 2.55 to 2.74 Å"}, "shortest_distances_of_other_pairs_Å": {"Sm–Rh": 2.87, "Sr–Rh": 3.25, "Sr–Sm": 3.63, "Sr–Sr": 3.65}, "lowest_mixture_of_other_formulas": [{"formula": "Sr4RhO6", "space_group": "R-3c", "share_of_atoms": 0.75, "formation_energy_eV_per_atom": -2.512, "structure_is_from": "the Materials Project"}, {"formula": "Sm2O3", "space_group": "Ia-3", "share_of_atoms": 0.227, "formation_energy_eV_per_atom": -3.729, "structure_is_from": "the Materials Project"}, {"formula": "Rh", "share_of_atoms": 0.023}], "energy_above_that_mixture_meV_per_atom": -42}, "structure": {"cell": {"a": 9.808, "c": 11.466}, "sites": [["Sr", "18e", 0.3698, 0, 0.25], ["Sm", "6a", 0, 0, 0.25], ["Rh", "6b", 0, 0, 0], ["O", "36f", 0.0235, 0.1816, 0.3908]], "relaxed_in": "r²SCAN", "before_relaxation": {"source": "a calculated one from the Materials Project", "space_group": "R-3c", "cell": {"a": 9.917, "c": 11.56}, "sites": [["Sr", "18e", 0.3691, 0, 0.25], ["Sm", "6a", 0, 0, 0.25], ["Rh", "6b", 0, 0, 0], ["O", "36f", 0.0235, 0.1817, 0.3901]]}}, "notes_on_the_results": {"notes": ["Through its 8 O, Sr shares faces with 4 Sr and 2 Rh, edges with 4 Sr and 3 Sm, and corners with 4 Sr, 2 Sm and 2 Rh. Through its 6 O, Sm shares faces with 2 Rh, edges with 9 Sr, and corners with 6 Sr. Through its 6 O, Rh shares faces with 6 Sr and 2 Sm, and corners with 6 Sr.", "The relaxed crystal is itself among the listed phases, one from the Materials Project, and the Materials Project or the COD lists a sample in its space group.", "No moments survive from a start with parallel spins.", "The band gap is indirect, from the zone-boundary point k = (0.5, 0.5, 0) to a point near k = (0.57, 0, 0.25). The least direct gap lies at the zone-boundary point k = (0.5, 0.5, 0). Here k is in the reciprocal axes of the conventional cell."]}, "run_times": {"relaxation_and_ground_state": ["The learned potential PET-OMat, first guess at the structure, which DFT may not use (22 atoms): 12 s on 4 vCPUs (AMD EPYC).", "Our DFT code, r²SCAN single point, 2 runs (22 atoms): 26 s (128 k-points) and 27 s (32 k-points, spin-polarised) on 4 vCPUs (AMD EPYC).", "Our DFT code, r²SCAN relaxation (22 atoms, 32 k-points, 5 steps): 17 s on 4 vCPUs (AMD EPYC).", "Our DFT code, r²SCAN single point with band energies, 3 runs (22 atoms, 32 k-points): from 8 s (bands at 30 k-points) to 10 s (bands at 37 k-points) on 16 vCPUs (AMD EPYC), summing to 27 s.", "Together these used 13 vCPU-minutes."]}}